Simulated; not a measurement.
{"formula": "WCr3Ir4", "space_group": "I4/mmm", "property": "magnetocrystalline anisotropy and orbital moments", "method": {"name": "r²SCAN with spin–orbit coupling, in the projected form, by second variation, summed by tetrahedra", "program": "dft", "known_error": "On 20 ferromagnetic metals in our tests, given their measured structures and orders, it had the measured easy direction for 16 and the anisotropy constant within a factor of two for 10, but another order can reverse its sign. r²SCAN has no unique form for spins that can tilt. On 60 random magnets with small cells, in the DFT code but with smearing, older PAW data and coarser k-meshes, the spin–orbit part in its multicollinear form, which we trust less, differed from the projected form's by a median of 21%, and had the other sign for 6. In the projected form, second variation came within 10% of self-consistent runs for 56 of the 58 of those that had both."}, "notes": ["With so heavy an element, second variation can be a third off a self-consistent result.", "The anisotropy is for 0 K, and includes the dipolar energy. We haven't tested the orbital moments against measurements.", "The remaining notes are on the crystal's structure and ground state.", "r²SCAN puts the magnetic metals Cr, Fe and Co too low in energy beside many of their compounds, so one that has been made can seem unstable, most of all where that element is among its competing phases.", "r²SCAN can give a metal moments that are too large, or that the real one lacks, and can choose the wrong order.", "r²SCAN's large moments on Cr made several metals' volumes over 5% too large in our tests."], "structure": {"cell": {"a": 3.879, "c": 14.881}, "sites": [["W", "2a", 0, 0, 0], ["Cr", "2b", 0, 0, 0.5], ["Cr", "4e", 0, 0, 0.2505], ["Ir", "8g", 0, 0.5, 0.1243]], "relaxed_in": "r²SCAN", "starting_structure": "a calculated one from the Alexandria database"}, "values": {"anisotropy_constant_MJ_per_m3": -9.91, "anisotropy_energy_meV_per_magnetic_atom": -2.3, "easy_plane_at_right_angles_to": "c", "direction_is_clear_of_the_k_point_error": true, "orbital_moments_μB": {"spins along c": {"W": -0.072, "Cr1": 0.02, "Cr2": 0.032, "Ir": 0.012}, "spins along a": {"W": -0.053, "Cr1": 0.047, "Cr2": 0.049, "Ir": 0.016}}}, "ground_state": {"method": "r²SCAN", "program": "dft", "energy_above_hull_meV_per_atom": 14, "magnetic_order": "antiferromagnetic"}, "notes_on_the_results": {"notes": ["In the calculated order, spins are opposed in all of the Cr2–Cr2 pairs at 2.74 Å and in none of the Cr1–Cr2 pairs at 3.71 Å. An element's sites are numbered as they come in the structure. The real crystal's pattern can be another.", "Spin–orbit coupling is added to the collinear state by second variation. In r²SCAN the spin moments within atomic spheres are W ±0.23, Cr1 ±2.43, Cr2 ±2.73, Ir ±0.06 μB.", "The spins lie in the plane at right angles to c. Along c they cost 2.31 meV per magnetic atom more, so K = −9.91 MJ/m³, to within about 0.17 from the k-points and how they are summed.", "In meV per magnetic atom, the energy along a less that along c is made of −2.26 from spin–orbit coupling in second variation with smearing, −0.07 from removing the smearing and +0.03 from the dipolar fields between the atoms (without a sample's shape). Half the change in each element's spin–orbit energy is W +0.47, Cr +0.16, Ir −2.77. That splits what two elements cause together equally between them, and would add up to the first part if second order were exact.", "Orbital moments are means over a site's atoms, projected on orthogonalised (Löwdin) atomic orbitals, in second variation, and positive where parallel to the atom's spin.", "The dipolar part is summed over the spin density of the run without spin–orbit coupling. It leaves out each atom's field on itself, taking an atom to be all the points that lie nearest to it.", "In its projected form, r²SCAN sees the spin density only along the direction that is being tested, so a tilt of the spins away from that direction has no exchange field.", "The finest k-mesh has 1,600 points. The directions' energies are summed on it by tetrahedra, which have no smearing but converge more slowly with the k-mesh. The density, the spin and orbital moments and the elements' shares have a Gaussian smearing of 0.1 eV. The PAW data and the cutoff, of 627 eV, are the defaults of the DFT code."]}, "run_times": {"this_property": ["r²SCAN single point (16 atoms, 200 k-points, spin-polarised): 60 s on 8 vCPUs (Intel Xeon).", "NumPy and SciPy, dipolar sum over the spin density: 11 s on 8 vCPUs (Intel Xeon).", "r²SCAN single point with force-theorem magnetic anisotropy, continued from the converged state (16 atoms, 200 k-points, 1,600-point k-mesh for the non-self-consistent bands, spin-polarised): 11 min on 8 vCPUs (Intel Xeon).", "Together these used 99 vCPU-minutes."]}}